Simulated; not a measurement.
{"material": "amorphous SiO₂/largely crystalline HfO₂ with an oxide layer of 50% Ta and 50% Zr, at 10.9×10¹⁴ cations/cm²", "family": "thinner and thicker dipole layers between amorphous silica and largely crystalline hafnia", "design": {"dopant": "Ta", "codopant": "Zr", "share": 50, "cations": 12}, "added_cations_1e14_per_cm2": {"Ta": 5.44, "Zr": 5.44}, "method": "Learned potentials made this structure. NEP89 quenched the two films, and PET-MAD relaxed them, and then, with every mass set to 25 u, melted the middle of the stack at 5000 K, held it at 3200 K for 4.5 ps, cooled it to 1400 K in 9 ps and then to 100 K, and relaxed it. r²SCAN at 500 eV (PAW, Γ point, dipole correction) then relaxed it for up to 12 steps, towards 0.12 eV/Å. Atoms tagged 0 stayed where the potentials put them, and those tagged 2 moved as one body. The undoped stacks' and crystalline oxides' values were calculated beforehand in the DFT code, with the same PAW files. A threshold shift is the vacuum step of a blank, which is the same stack with a layer of HfO₂, less this stack's. The blank's layer has as many cations as this one. What HSE06 adds to the blank is taken from a blank with eight. No cell was tested for whether bonds still join the silica to the hafnia.", "check_against_measurements": "At this dose the method failed its check. With La, Al and Y, mean shifts from the blank were 0.37 V off, where predicting no shift gives 0.29, though the three came out in the measured order. From the stack with no layer, which wasn't the check's zero, they were 0.20 V off. The measured values were interpolated or scaled from other doses, and the other elements and quantities are unchecked at this one. Measured with Ta alone, in other stacks: about +0.1 V from a cap of unknown dose (Sato et al., VLSI Symposium 2008). No measured shift was compared for Zr.", "limits": "There is no silicon channel, gate metal or fixed charge, and the layer was put at the interface by hand. The potentials have no explicit long-range electrostatics. PET-MAD's energies favour large dipoles more than r²SCAN's do, so it probably exaggerates differences between layers. The slab's free faces can set its gap. The melt's height is fixed by an assumed volume for each oxide, which the added thickness mostly repeats.", "note": "This is one small glass. Its step scatters from glass to glass by 0.6 to 1.2 V, depending on the layer, so only the mean of many is a prediction. A state's shares are as the DFT code divides it among the atoms, and another division would give other shares.", "zero_of_the_shifts": "The blank only adds HfO₂ to HfO₂, which should shift nothing, yet its vacuum step lies 0.41 ± 0.05 V from that of the stack with no layer, for an unknown cause. So the zero of these shifts is unsure by about that much, and those from the blank were mostly more negative than the measured ones. This layer's mean shift is negative from the blank and positive from the stack with no layer, so the calculation doesn't show which way it moves a threshold.", "threshold_shift_of_all_cells_V": {"mean": -0.177, "standard_error": 0.065, "cells": 128, "mean_from_the_stack_with_no_layer": 0.232}, "r2SCAN": {"vacuum_step_hafnia_less_silica_eV": -2.04, "slab_gap_eV": 4.234, "highest_filled_state_shares": {"O": 0.95, "Si": 0.01, "Hf": 0.03, "Zr": 0.01, "Ta": 0.0}, "lowest_empty_state_shares": {"O": 0.38, "Si": 0.0, "Hf": 0.59, "Zr": 0.01, "Ta": 0.01}, "threshold_shift_V": 0.943, "largest_force_left_eV_per_angstrom": 0.117, "dopants": {"Ta": {"effective_coordination_number": 5.09, "oxygen_bond_angstrom": 1.94, "share_of_its_oxygens_on_Si": 0.32, "share_of_its_oxygens_on_Hf": 0.29}, "Zr": {"effective_coordination_number": 4.85, "oxygen_bond_angstrom": 2.044, "share_of_its_oxygens_on_Si": 0.32, "share_of_its_oxygens_on_Hf": 0.29}}, "Si_O_Si_bridges": 40, "oxygens_on_one_Si": 16, "O_O_bonds": 0}, "structure_from_the_learned_potentials": {"cell_angstrom": [10.5, 10.5, 32.0], "elements": "O O Si O Si Si Si O O O O Si O O O O O O O Si O Si O Si O Si Si O O Si O Si O O O O O Si O O Si O Si Si O O Si O O O O Si Si O O O Si O Si O O O O O O O O Si O Si Si O O O O O Hf O O Hf Hf Hf O O Hf O O O O O Hf O O Hf Hf Hf Hf O O O O O Hf O Hf O O O Hf O O O O O O O Hf Hf Hf Hf Hf O Hf Hf O O O O O O Hf O O Hf O O O Hf O O Hf O O O O O O O O O O Zr O O O O Zr O Zr O O Ta Ta Zr Ta O O O Zr O Ta Ta O O O O O O O O Ta O Zr", "tags": "101011100100100101101010100100100100001110111010000001001110011101100010112121111111211222211212121111211221211222221111112121111111211112211111111111111111111111111111111111111111111", "positions_angstrom": [[3.806, 1.348, 10.295], [4.858, 1.587, 7.966], [5.027, 6.937, 9.822], [4.294, 5.002, 7.045], [9.711, 4.091, 12.431], [4.535, 2.848, 13.514], [6.035, 7.678, 14.044], [9.667, 4.363, 6.449], [8.791, 8.791, 8.592], [5.034, 4.302, 13.054], [9.619, 6.216, 8.112], [8.195, 3.984, 7.07], [4.614, 6.14, 11.181], [8.882, 0.385, 5.498], [7.023, 5.058, 6.714], [9.292, 4.453, 10.92], [2.601, 3.229, 6.233], [10.335, 2.583, 12.331], [7.326, 2.48, 10.713], [2.325, 1.642, 6.334], [8.131, 4.736, 16.007], [7.65, 1.052, 6.344], [6.493, 6.413, 13.129], [9.894, 7.629, 8.849], [5.499, 1.788, 12.691], [5.708, 5.776, 7.302], [1.197, 8.036, 6.573], [0.2, 3.552, 17.781], [0.794, 8.129, 8.17], [0.125, 5.529, 7.019], [7.992, 8.479, 11.506], [8.999, 10.402, 8.598], [2.305, 1.253, 7.937], [1.997, 6.749, 13.603], [0.942, 1.291, 5.591], [7.701, 0.554, 7.896], [5.988, 5.991, 8.889], [3.509, 1.893, 8.844], [0.219, 5.667, 15.643], [7.3, 2.431, 15.089], [5.758, 5.392, 12.105], [0.524, 9.231, 5.72], [6.818, 8.169, 16.906], [6.504, 9.054, 11.456], [8.389, 4.116, 13.382], [8.339, 3.732, 8.667], [8.451, 3.601, 14.944], [3.242, 3.494, 8.853], [4.696, 9.592, 7.41], [5.389, 7.23, 6.64], [7.774, 2.646, 6.291], [4.857, 0.524, 6.708], [4.173, 8.086, 7.317], [6.813, 4.879, 10.995], [3.883, 7.493, 8.811], [3.593, 0.827, 5.725], [7.899, 3.919, 10.249], [1.285, 0.777, 11.218], [9.486, 8.063, 11.815], [1.544, 5.079, 7.679], [6.196, 0.616, 5.81], [8.197, 0.984, 12.613], [5.595, 4.48, 17.321], [10.115, 7.464, 10.452], [0.556, 6.672, 5.952], [9.295, 0.435, 10.114], [0.486, 4.72, 13.2], [10.387, 0.167, 6.078], [2.803, 8.039, 6.457], [2.924, 4.26, 7.448], [6.853, 1.4, 11.816], [10.269, 0.291, 7.688], [5.142, 2.733, 23.139], [8.525, 1.013, 23.741], [6.14, 4.479, 24.678], [7.292, 9.604, 17.661], [1.866, 6.225, 25.655], [5.133, 6.257, 23.066], [5.894, 0.567, 20.316], [2.266, 6.289, 21.495], [5.542, 6.38, 20.824], [7.327, 9.716, 19.797], [3.756, 1.124, 21.711], [8.575, 8.025, 23.67], [9.551, 0.977, 25.433], [0.03, 6.114, 18.268], [10.471, 10.085, 21.885], [6.139, 0.978, 24.686], [8.337, 2.726, 25.78], [3.195, 7.977, 25.617], [7.028, 6.231, 24.06], [6.37, 0.086, 11.008], [6.655, 6.205, 19.35], [1.866, 9.722, 25.659], [4.103, 8.024, 23.829], [7.029, 2.728, 24.061], [2.362, 3.376, 20.12], [8.335, 6.221, 25.776], [7.788, 9.826, 21.964], [1.27, 8.737, 18.434], [8.341, 4.068, 19.339], [1.282, 1.69, 19.526], [9.553, 4.477, 25.42], [5.872, 8.449, 20.572], [5.342, 2.383, 21.041], [3.191, 0.975, 25.606], [0.114, 2.719, 24.717], [8.956, 8.395, 19.863], [7.029, 9.729, 24.064], [8.489, 4.349, 23.574], [0.554, 7.19, 21.79], [8.334, 9.723, 25.786], [0.113, 6.224, 24.72], [0.113, 9.723, 24.728], [6.138, 7.979, 24.687], [0.826, 4.472, 26.493], [4.061, 4.439, 23.749], [4.053, 1.0, 23.833], [1.964, 0.191, 18.297], [8.105, 4.308, 21.379], [3.441, 7.843, 18.09], [1.242, 4.9, 20.503], [9.551, 7.977, 25.429], [9.538, 8.381, 21.829], [3.193, 4.479, 25.605], [2.674, 6.205, 23.696], [5.176, 9.74, 23.09], [2.81, 9.761, 23.882], [9.742, 2.866, 21.101], [2.914, 1.487, 17.056], [4.13, 3.223, 17.218], [3.44, 8.081, 21.896], [0.826, 0.977, 26.502], [9.163, 1.039, 21.794], [5.87, 10.287, 15.464], [4.252, 2.764, 19.422], [6.089, 4.318, 21.041], [1.865, 2.724, 25.653], [0.824, 7.971, 26.5], [7.355, 2.42, 21.971], [4.348, 9.741, 21.065], [3.443, 9.69, 19.328], [1.262, 8.884, 14.564], [2.768, 2.723, 23.859], [10.217, 9.394, 12.392], [9.582, 7.048, 13.078], [4.541, 7.498, 14.587], [3.187, 9.182, 11.872], [0.347, 0.366, 17.033], [8.628, 0.052, 15.336], [7.971, 7.141, 17.451], [3.09, 8.462, 13.663], [3.44, 0.072, 14.122], [0.648, 0.904, 14.045], [5.806, 8.247, 10.282], [3.273, 9.527, 16.733], [3.068, 0.655, 11.95], [2.683, 4.226, 18.322], [9.953, 7.884, 18.044], [4.472, 2.502, 15.102], [9.922, 2.963, 15.159], [0.399, 7.051, 14.445], [10.44, 10.207, 15.363], [7.376, 5.128, 17.819], [7.205, 1.024, 16.324], [7.561, 6.23, 22.011], [5.462, 1.522, 17.168], [3.656, 6.651, 19.837], [9.628, 2.463, 18.98], [5.334, 7.83, 17.448], [4.169, 0.448, 15.84], [10.015, 0.72, 11.847], [8.737, 0.694, 19.855], [2.233, 3.874, 15.783], [2.983, 2.567, 13.028], [7.011, 7.959, 15.294], [3.428, 4.416, 21.726], [10.019, 8.282, 15.976], [2.46, 6.548, 17.027], [5.901, 8.905, 12.955], [1.255, 5.009, 17.145], [8.234, 1.882, 17.61], [1.166, 3.053, 14.226]]}, "structure_after_r2SCAN": {"cell_angstrom": [10.5, 10.5, 32.0], "elements": "O O Si O Si Si Si O O O O Si O O O O O O O Si O Si O Si O Si Si O O Si O Si O O O O O Si O O Si O Si Si O O Si O O O O Si Si O O O Si O Si O O O O O O O O Si O Si Si O O O O O Hf O O Hf Hf Hf O O Hf O O O O O Hf O O Hf Hf Hf Hf O O O O O Hf O Hf O O O Hf O O O O O O O Hf Hf Hf Hf Hf O Hf Hf O O O O O O Hf O O Hf O O O Hf O O Hf O O O O O O O O O O Zr O O O O Zr O Zr O O Ta Ta Zr Ta O O O Zr O Ta Ta O O O O O O O O Ta O Zr", "tags": "101011100100100101101010100100100100001110111010000001001110011101100010112121111111211222211212121111211221211222221111112121111111211112211111111111111111111111111111111111111111111", "positions_angstrom": [[3.782, 1.358, 10.319], [4.858, 1.587, 7.966], [5.06, 6.962, 9.806], [4.294, 5.002, 7.045], [9.882, 3.942, 12.283], [4.794, 2.684, 13.495], [6.286, 7.353, 14.011], [9.667, 4.363, 6.449], [8.791, 8.791, 8.592], [5.025, 4.213, 13.03], [9.619, 6.216, 8.112], [8.195, 3.984, 7.07], [4.733, 6.206, 11.24], [8.882, 0.385, 5.498], [7.023, 5.058, 6.714], [9.319, 4.448, 10.877], [2.601, 3.229, 6.233], [10.639, 2.5, 12.031], [7.574, 2.316, 10.66], [2.325, 1.642, 6.334], [8.685, 4.43, 15.838], [7.65, 1.052, 6.344], [6.732, 6.116, 13.067], [9.894, 7.629, 8.849], [5.88, 1.8, 12.704], [5.708, 5.776, 7.302], [1.197, 8.036, 6.573], [0.743, 3.079, 17.566], [0.794, 8.129, 8.17], [0.125, 5.529, 7.019], [8.031, 8.233, 11.619], [8.999, 10.402, 8.598], [2.305, 1.253, 7.937], [2.48, 6.348, 13.238], [0.942, 1.291, 5.591], [7.701, 0.554, 7.896], [5.988, 5.991, 8.889], [3.509, 1.893, 8.844], [0.821, 5.448, 15.517], [7.664, 2.11, 15.084], [5.811, 5.24, 12.062], [0.524, 9.231, 5.72], [7.33, 7.782, 16.752], [6.597, 8.902, 11.448], [8.607, 3.77, 13.268], [8.339, 3.732, 8.667], [8.807, 3.238, 14.805], [3.242, 3.494, 8.853], [4.696, 9.592, 7.41], [5.389, 7.23, 6.64], [7.774, 2.646, 6.291], [4.857, 0.524, 6.708], [4.173, 8.086, 7.317], [6.736, 4.633, 10.904], [3.883, 7.493, 8.811], [3.593, 0.827, 5.725], [7.953, 3.813, 10.231], [1.352, 0.342, 10.881], [9.568, 7.933, 11.851], [1.544, 5.079, 7.679], [6.196, 0.616, 5.81], [8.478, 0.935, 12.633], [6.379, 4.009, 17.398], [10.184, 7.478, 10.436], [0.556, 6.672, 5.952], [9.313, 0.326, 10.13], [0.635, 4.604, 13.087], [10.387, 0.167, 6.078], [2.803, 8.039, 6.457], [2.924, 4.26, 7.448], [7.136, 1.3, 11.83], [10.269, 0.291, 7.688], [5.844, 2.268, 22.997], [9.237, 0.539, 23.576], [6.857, 4.008, 24.514], [7.79, 9.22, 17.483], [2.582, 5.754, 25.491], [5.85, 5.793, 22.872], [6.546, 0.121, 20.158], [2.958, 5.824, 21.332], [6.24, 5.942, 20.651], [7.975, 9.262, 19.633], [4.442, 0.664, 21.583], [9.294, 7.566, 23.509], [10.267, 0.505, 25.269], [0.381, 5.604, 18.022], [11.131, 9.549, 21.684], [6.856, 0.507, 24.522], [9.053, 2.255, 25.616], [3.912, 7.506, 25.453], [7.745, 5.76, 23.896], [6.562, -0.042, 11.145], [7.522, 5.813, 19.306], [2.582, 9.251, 25.495], [4.816, 7.554, 23.666], [7.746, 2.256, 23.897], [2.966, 2.925, 19.906], [9.051, 5.75, 25.612], [8.466, 9.343, 21.794], [1.827, 8.293, 18.17], [9.002, 3.568, 19.215], [1.864, 1.238, 19.296], [10.269, 4.006, 25.256], [6.517, 8.015, 20.404], [6.023, 1.924, 20.92], [3.908, 0.503, 25.442], [0.831, 2.247, 24.553], [9.611, 7.957, 19.626], [7.746, 9.257, 23.9], [9.202, 3.871, 23.418], [1.22, 6.683, 21.653], [9.051, 9.251, 25.622], [0.83, 5.753, 24.556], [0.83, 9.251, 24.564], [6.855, 7.507, 24.523], [1.542, 4.0, 26.329], [4.751, 3.972, 23.58], [4.779, 0.521, 23.686], [2.543, -0.258, 18.037], [8.796, 3.847, 21.226], [4.012, 7.418, 17.967], [1.952, 4.537, 20.182], [10.268, 7.506, 25.265], [10.182, 7.848, 21.608], [3.91, 4.007, 25.441], [3.387, 5.741, 23.552], [5.876, 9.269, 22.926], [3.519, 9.289, 23.724], [10.451, 2.391, 20.967], [3.519, 1.115, 16.943], [4.925, 2.747, 17.232], [4.116, 7.61, 21.743], [1.542, 0.506, 26.338], [9.871, 0.542, 21.63], [6.348, 10.024, 15.189], [4.889, 2.347, 19.341], [6.763, 3.878, 20.922], [2.581, 2.252, 25.489], [1.541, 7.5, 26.336], [8.049, 1.946, 21.809], [4.976, 9.293, 20.894], [3.953, 9.239, 19.224], [1.706, 8.49, 14.074], [3.477, 2.248, 23.709], [10.203, 9.276, 12.515], [9.836, 6.809, 12.971], [4.818, 7.169, 14.614], [3.496, 9.026, 11.587], [1.081, -0.092, 16.554], [9.141, -0.304, 15.147], [8.534, 6.799, 17.21], [3.566, 8.062, 13.29], [3.779, -0.29, 13.986], [1.098, 0.643, 13.581], [5.924, 8.249, 10.169], [3.884, 9.141, 16.622], [3.036, 0.405, 11.861], [3.267, 3.649, 18.053], [10.537, 7.435, 17.744], [4.882, 2.256, 15.066], [10.262, 2.545, 14.908], [0.862, 6.612, 14.106], [10.934, 9.797, 14.952], [8.162, 4.768, 17.731], [7.742, 0.606, 16.196], [8.322, 5.785, 21.878], [6.036, 1.027, 17.102], [4.373, 6.188, 19.682], [10.256, 1.986, 18.824], [5.902, 7.368, 17.36], [4.633, 0.086, 15.626], [10.228, 0.584, 11.776], [9.387, 0.229, 19.708], [2.488, 3.544, 15.46], [3.284, 2.27, 12.993], [7.392, 7.673, 15.126], [4.02, 3.946, 21.591], [10.583, 7.949, 15.674], [3.015, 6.046, 17.059], [5.884, 8.529, 12.88], [1.794, 4.546, 16.965], [8.866, 1.375, 17.462], [1.454, 2.825, 13.957]]}, "run_times": ["melt and quench of 2 cells with the learned potential PET-MAD, 64 runs (183 atoms): 2,191 to 5,471 s each on 4 vCPUs (AMD EPYC, Intel Xeon).", "r²SCAN relaxation, 128 runs (183 atoms): 156 to 1,100 s each on 16 vCPUs (AMD EPYC, Intel Xeon).", "HSE06 single point, 4 runs (183 atoms): 549 to 808 s each on 16 vCPUs (AMD EPYC)."]}